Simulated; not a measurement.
{"property": "binding of a point defect to a dislocation", "host": "C", "host_structure": "diamond-cubic", "dislocation": "perfect 60° dislocation", "burgers_vector": "1/2⟨110⟩, 2.52 Å long", "line": "⟨110⟩", "glide_plane": "{111}", "form": "glide set, with a 5/7 ring and its core atoms paired along the line (rings as seen along the line)", "defect": "Sn in place of C", "series": ["Substitutes for C, and its vacancy, at the perfect 60° dislocation (glide set) in diamond, by defect", "Sn in place of C at the dislocations of diamond, by dislocation", "Substitutional Sn at the perfect 60° dislocation (glide set) in diamond-cubic elements, by host"], "definition": "The defect's energy in the perfect crystal less that at its best place found at the core, each over the same cell without it, so that a positive value means attraction. The defect is defined by the atoms added and removed, and may take any shape. The main value has the Fermi level at the middle of each method's own gap, and on each side the charge that HSE06 makes stable there, among those found. The cores' own bands keep their filling.", "cell": "A periodic cell of 576 atoms, 10.1 Å long along the line, has two straight dislocations of opposite sign. Each lies 12 Å from the nearest other, and the cell was strained to cancel its mean stress, except along the line. They were begun undissociated, and the cell is too small for widely split partials. One dislocation takes the defect.", "method": "Plane-wave PAW DFT in our DFT code, at 0 K, with no vibrations or spin–orbit coupling. Every run has a cutoff of 330 eV (the middle of its fade, and below the program's default for many elements) and Gaussian smearing of 0.01 eV. r²SCAN relaxed the structures, at its own lattice. The values in HSE06 and a dielectric-dependent r²SCAN hybrid (17.3% exact exchange, which is 1/ε∞ in r²SCAN) are single points on those. Each supercell's energy follows our DFT code's search for lower electronic states, magnetic ones included. The reference is a perfect supercell of 576 atoms with the same length along the line. Forces are under 0.02 eV/Å, at the k-point (¼, ¼, ¼). Charged cells have Kumagai and Oba's correction, with r²SCAN's static permittivity (a mean of 5.8), and the two cells are aligned by the potential at the atoms farthest from the cores. A charge counts only where our own test finds its carriers bound to the defect, and not spread through the cell or along a core. A carrier that only a hybrid's own relaxation would trap is missed.", "search": "At the core the learned potential PET-MAD made 79 relaxations, from unlike sites and from random leaps. At each charge of the main search another learned potential relaxed 59 starts. DFT relaxed 10 structures: the lowest of those and some sites picked for their strain or bonding, and at other charges its own lowest. The perfect crystal was searched likewise, with 2 in DFT.", "known_errors": "This kind of calculation missed its small check against measurements. In Si, r²SCAN binds neutral O 44% and neutral B 90% more strongly than measured, and neutral Au 53% more weakly, though measurements average over sites. A weaker check of sites, mostly against images of nitride alloys, passed with 9 of 10: in eight cases in GaN, AlN and diamond (four from one experiment) r²SCAN puts the solute on the observed side of the core, as its size alone would, and in GaN it picks the dislocation that gathers more Al, but not the one that gathers more Mg. Binding energies in other hosts, and the charge levels, are unchecked. In 15 repeats, a cell with 1.8 times the atoms changed r²SCAN's binding by 0.025 eV (3%) on average, and by up to 0.08 eV (20%) for a charged dopant in GaAs. In 5, a longer line changed it by 0.016 eV (1%) on average. In 29 random cases, two searches from different seeds, one twice as wide and neither with exchanges of atoms, gave main values within 0.05 eV in 25. For a vacancy and an interstitial in SiC they differed by 0.6 and 0.7 eV (19 and 66%). In 6 cases the energy at some charge differed by over 0.1 eV, so the other charges and the levels are less sure. On 67 bindings in 14 semiconductors, r²SCAN in VASP differed by 0.024 eV (2%) on average, and at most by 0.18 eV (43%), for Cu in InP. That leaves out five in which VASP ended in another spin state, and those in which it gave no value. In 58 tests of r²SCAN, PBEsol and RPBE on small cells, these settings gave forces within 0.5% of those at 600 eV with the default cores.", "charge": {"at_the_core": 0, "in_the_perfect_crystal": 0}, "binding_energy_eV": {"r²SCAN": 7.87, "HSE06": 7.76, "dielectric-dependent r²SCAN hybrid": 7.94}, "agreement": "All find attraction. They span 0.18 eV, or 2% of their mean size.", "by_charge": {"+1": {"r²SCAN at the core": "leaves holes in a band", "r²SCAN in the perfect crystal": "leaves holes in a band"}, "0": {"r²SCAN at the core": "4 C at 1.95–2.02 Å, 0.0 μB", "r²SCAN in the perfect crystal": "4 C at 1.88 Å, 0.0 μB", "binding_eV": {"r²SCAN": 7.87, "HSE06": 7.76}}, "−1": {"r²SCAN at the core": "4 C at 1.98–2.04 Å, 1.0 μB", "r²SCAN in the perfect crystal": "not calculated"}, "−2": {"r²SCAN at the core": "4 C at 1.99–2.04 Å, 0.0 μB", "r²SCAN in the perfect crystal": "not calculated"}}, "charge_levels": {"about": "Transitions between the charges that count, in eV above the perfect crystal's valence edge, so with no shallow, hydrogen-like ones. HSE06 has only the charges that r²SCAN makes stable in or near its gap, at the core or in the crystal. The core's are given only within the window in which the clean core stays neutral, as judged by the clean array's bands and by opening a bond to trap two carriers. Here it's narrowed by a deeper trap, which separate runs found by relaxing a guest's charged form without the guest.", "r²SCAN": {"crystal's_gap": 4.38, "in_the_perfect_crystal": "none found", "window": [0.06, 3.38], "at_the_core": {"0/−1": 2.39}, "binding_eV_with_the_Fermi_level_at_the_window's_ends": [7.87, 8.85]}, "HSE06": {"crystal's_gap": 5.29, "in_the_perfect_crystal": "none found", "window": [0.05, 4.2], "at_the_core": {"0/−1": 3.02, "−1/−2": 4.12}, "binding_eV_with_the_Fermi_level_at_the_window's_ends": [7.76, 9.02]}}, "by_place": {"about": "r²SCAN's binding at each unlike place that it relaxed, with the charge 0 there and in the perfect crystal.", "columns": ["x from the core's middle (Å)", "y", "the clean site's volume (% over the crystal's)", "nearest atoms", "binding (eV)"], "rows": [[-0.4, -1.5, 23.7, "4 C at 1.95–2.02 Å", 7.87], [-0.3, -1.6, 22.0, "4 C at 1.94–2.00 Å", 7.62], [-5.1, 7.0, -0.2, "4 C at 1.88 Å", -0.06, "between the dislocations"], [-1.4, 2.9, -11.4, "5 C at 1.85–2.25 Å", -3.21]]}, "structures_in_r²SCAN": {"about": "Of the main states. Atoms are given in Å from the guest, with z along the line, and at the core y normal to {111}. The crystal's nearest neighbours are 1.54 Å apart. A Löwdin charge depends on its basis, and suits only a comparison of the two places.", "clean_core": {"period_ang": 5.03, "in_5.03_ang_of_line": {"rings_of_3_4_5_or_7_atoms": {"5": 5, "7": 6}, "atoms_without_their_four_usual_neighbours": {}}, "shortest_and_longest_bonds_ang": {"C–C": [1.45, 1.84]}, "least_and_greatest_bond_angle_deg": [93, 139]}, "at_the_core": {"ang_from_the_core's_middle": 1.6, "side": "away from the extra half-plane (stretched)", "clean_site's_Voronoi_volume_percent_over_the_crystal's": 23.7, "clean_site's_neighbours": {"C": 4}, "electron's_potential_energy_at_the_clean_site_over_the_far_atoms'_eV": -0.64, "nearest_atoms": "4 C at 1.95–2.02 Å", "ang_off_its_site": 0.22, "host_atoms_that_moved_over_0.3_bonds": 0, "Lowdin_charge_e": 1.26, "moment_added_to_the_cell_muB": 0.0, "atoms": ["Sn 0.00 0.00 0.00", "C -1.22 0.40 1.47", "C -1.24 0.45 -1.48", "C 1.91 0.44 0.27", "C -0.10 -2.01 0.10", "C -0.32 -0.15 -2.52", "C -0.27 -0.15 2.62", "C 2.42 -0.21 -1.02", "C -1.37 1.89 1.25", "C 0.66 -2.38 -1.14"]}, "in_the_perfect_crystal": {"nearest_atoms": "4 C at 1.88 Å", "ang_off_its_site": 0.01, "host_atoms_that_moved_over_0.3_bonds": 0, "Lowdin_charge_e": 1.38, "moment_added_to_the_cell_muB": 0.0, "relaxation_volume_from_the_cell's_pressure_ang3": 17.1, "atoms": ["Sn 0.00 0.00 0.00", "C 0.90 -0.63 1.53", "C 0.90 -0.63 -1.53", "C 0.01 1.88 0.00", "C -1.77 -0.63 0.00", "C 0.03 -0.02 2.59", "C 0.03 -0.02 -2.59", "C -2.26 -0.02 1.28", "C -2.26 -0.02 -1.28", "C -0.74 2.14 1.28", "C -0.74 2.14 -1.28", "C 1.49 2.14 0.00", "C -1.52 -2.12 0.00", "C 2.25 -0.02 1.32", "C 2.25 -0.02 -1.32", "C 0.77 -2.12 1.32", "C 0.77 -2.12 -1.32"]}}, "run_times": ["r²SCAN relaxation of the host alone in the dipole's cell, with a search for lower electronic states, in our DFT code (576 atoms): 324 s on 8 vCPUs (AMD EPYC).", "a search of a defect's sites and shapes, with the learned potential PET-MAD, 2 runs (576 atoms): 415 to 571 s each on 16 vCPUs (AMD EPYC, Intel Xeon).", "r²SCAN relaxation of the defect in the dipole's cell, with a search for lower electronic states, in our DFT code, 10 runs (576 atoms): 324 to 4,542 s each on 8 vCPUs (AMD EPYC).", "relaxations with a learned potential, and not DFT, 9 runs (576 atoms): 8 to 31 s each on one shared H100.", "HSE06 single point of the defect in the dipole's cell, with a search for lower electronic states, in our DFT code, 3 runs (576 atoms): 21 to 25 s each on one H200.", "HSE06 single point of the host alone in the dipole's cell, with a search for lower electronic states, in our DFT code (576 atoms): 25 s on one H200.", "r²SCAN relaxation of carriers that the clean core traps, in the dipole's cell, with a search for lower electronic states, in our DFT code, 2 runs (576 atoms): 323 to 1,879 s each on 8 vCPUs (AMD EPYC).", "dielectric-dependent r²SCAN hybrid single point of the defect in the dipole's cell, with a search for lower electronic states, in our DFT code (576 atoms): 27 s on one H200.", "dielectric-dependent r²SCAN hybrid single point of the host alone in the dipole's cell, with a search for lower electronic states, in our DFT code (576 atoms): 32 s on one H200.", "r²SCAN relaxation of the host alone in the perfect supercell, with a search for lower electronic states, in our DFT code (576 atoms): 261 s on 8 vCPUs (AMD EPYC).", "r²SCAN relaxation of the defect in the perfect supercell, with a search for lower electronic states, in our DFT code, 2 runs (576 atoms): 289 to 456 s each on 8 vCPUs (AMD EPYC).", "HSE06 single point of the defect in the perfect supercell, with a search for lower electronic states, in our DFT code (576 atoms): 25 s on one H100.", "HSE06 single point of the host alone in the perfect supercell, with a search for lower electronic states, in our DFT code (576 atoms): 25 s on one H200.", "dielectric-dependent r²SCAN hybrid single point of the defect in the perfect supercell, with a search for lower electronic states, in our DFT code (576 atoms): 28 s on one H200.", "dielectric-dependent r²SCAN hybrid single point of the host alone in the perfect supercell, with a search for lower electronic states, in our DFT code (576 atoms): 42 s on one H200."]}